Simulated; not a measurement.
{"formula": "Pd3Ag4Au4", "space_group": "Amm2", "property": "relaxed structure and formation energy", "method": {"name": "r²SCAN", "program": "dft", "known_error": "On alloys and other crystals with few anions or none in our tests, it missed measured formation enthalpies by 0.05 eV per atom and volumes by 1.5% on average. Its competing phases and elements may have used any of our builds. Put on one zero, their energies agreed within 0.13 meV per atom in nine of ten, but about one magnetic run in fifty ended in another state."}, "notes": ["A learned potential took the relaxation's first steps, and DFT finished it. No distortion of lower symmetry was looked for, except any that an order of spins or orbitals brings, so the crystal may be unstable against one.", "The values with spin–orbit coupling rest on a further run, with no atom moved. All the others leave it out.", "The hull is built from a list of measured and predicted phases of these elements, in the same method. Most of those were relaxed by a learned potential and then loosely by DFT, which in a few left the potential's cell as it was.", "In our tests the cohesive energies of 22 transition metals missed by 0.4 eV per atom on average, and a compound carries its elements' errors in proportion.", "The states at the Fermi level are averaged over about 0.1 eV.", "A label such as Pd1 counts that element's sites, in the structure's order.", "The formation energy is relative to fcc Pd (ferromagnetic in r²SCAN, unlike the real metal; the moments lower that metal by about 10 meV per Pd atom), fcc Ag and fcc Au."], "structure": {"cell": {"a": 8.038, "b": 4.019, "c": 11.952}, "sites": [["Pd", "2a", 0, 0, 0], ["Pd", "4c", 0.2552, 0, 0.1623], ["Ag", "2a", 0, 0, 0.3312], ["Ag", "2b", 0.5, 0, 0.3345], ["Ag", "4c", 0.255, 0, 0.8328], ["Au", "2a", 0, 0, 0.6642], ["Au", "2b", 0.5, 0, 0.6592], ["Au", "4c", 0.2532, 0, 0.4983]], "relaxed_in": "r²SCAN", "before_relaxation": {"source": "a calculated one from the Alexandria database", "space_group": "Amm2", "cell": {"a": 8.142, "b": 4.051, "c": 12.105}, "sites": [["Pd", "2a", 0, 0, 0], ["Pd", "4c", 0.2547, 0, 0.1619], ["Ag", "2a", 0, 0, 0.331], ["Ag", "2b", 0.5, 0, 0.3341], ["Ag", "4c", 0.2544, 0, 0.832], ["Au", "2a", 0, 0, 0.6636], ["Au", "2b", 0.5, 0, 0.6585], ["Au", "4c", 0.253, 0, 0.4981]]}}, "values": {"formation_energy_eV_per_atom": -0.045, "energy_above_hull_meV_per_atom": 75, "cohesive_energy_eV_per_atom": 3.45, "band_gap_eV": 0.0, "states_at_fermi_level_per_eV_per_atom": 0.28, "unenhanced_sommerfeld_coefficient_mJ_per_K2_per_mol_of_atoms": 0.67, "density_g_per_cm3": 13.23, "volume_Å3_per_atom": 17.55, "magnetic_order": "none", "formation_energy_with_spin_orbit_eV_per_atom": -0.044, "band_gap_with_spin_orbit_eV": 0.0, "states_at_fermi_level_with_spin_orbit_per_eV_per_atom": 0.29, "dimensions_of_bonding": 3, "is_polar": true, "nearest_neighbours_Å": {"Au–Au": 2.76, "Ag–Au": 2.79, "Ag–Ag": 2.81, "Pd–Au": 2.81}, "neighbours": {"Pd1": "6 Au (2 at 2.81 and 4 at 2.86 Å), 2 Pd at 2.82 Å and 4 Ag (2 at 2.85 and 2 at 2.86 Å) [cuboctahedron]", "Pd2": "6 Au (4 at 2.81 and 2 at 2.87 Å), 1 Pd at 2.82 Å and 4 Ag (1 at 2.85, 2 at 2.86 and 1 at 2.88 Å)", "Ag1": "4 Au (2 at 2.83 and 2 at 2.85 Å), 4 Pd (2 at 2.85 and 2 at 2.88 Å) and 4 Ag at 2.87 Å [cuboctahedron]", "Ag2": "4 Au (2 at 2.79 and 2 at 2.90 Å), 4 Ag at 2.81 Å and 2 Pd at 2.85 Å", "Ag3": "4 Ag (2 at 2.81 and 2 at 2.87 Å), 4 Au (2 at 2.82, 1 at 2.86 and 1 at 2.87 Å) and 3 Pd at 2.86 Å", "Au1": "6 Pd (2 at 2.81 and 4 at 2.87 Å), 4 Ag (2 at 2.83 and 2 at 2.87 Å) and 2 Au at 2.84 Å [cuboctahedron]", "Au2 and Au3": "2 Au at 2.76 to 2.84 Å, 4 Pd at 2.81 to 2.86 Å and 4 Ag at 2.79 to 2.90 Å"}, "lowest_mixture_of_other_formulas": [{"formula": "PdAg2Au", "space_group": "P4/mmm", "share_of_atoms": 0.545, "formation_energy_eV_per_atom": -0.116, "structure_is_from": "Alexandria"}, {"formula": "Pd2AgAu3", "space_group": "Fddd", "share_of_atoms": 0.273, "formation_energy_eV_per_atom": -0.126, "structure_is_from": "Alexandria"}, {"formula": "PdAgAu2", "space_group": "P4/mmm", "share_of_atoms": 0.182, "formation_energy_eV_per_atom": -0.122, "structure_is_from": "Alexandria"}], "energy_above_that_mixture_meV_per_atom": 75}, "notes_on_the_results": {"notes": ["Another structure of this formula, one from Alexandria in space group C2/m, lies 64 meV per atom below the crystal. That structure has a formation energy of −0.109 eV per atom and 16.6 Å³ per atom, and is listed with 11 atoms in its primitive cell. On its own mesh of k-points, that structure's gap is zero in r²SCAN.", "No lower state came from starting with parallel spins.", "Its electrons could fill whole bands, but these overlap the next by at least 1.55 eV."]}, "run_times": {"relaxation_and_ground_state": ["The learned potential PET-MAD, first guess at the structure, which DFT may not use (11 atoms): 9 s on 4 vCPUs (Intel Xeon).", "r²SCAN single point, 5 runs (11 atoms): from 10 s (162 k-points, light settings) to 29 s (432 k-points) on 4 vCPUs (AMD EPYC), summing to 97 s.", "r²SCAN relaxation, 2 runs (11 atoms, 5 steps): 11 s (240 k-points) and 26 s (432 k-points) on 16 vCPUs (AMD EPYC).", "r²SCAN single point with band energies (11 atoms, 240 k-points, bands at 193 k-points): 15 s on 16 vCPUs (AMD EPYC).", "r²SCAN single point with density of states (11 atoms, 96 k-points, 768-point k-mesh for the density of states): 19 s on 16 vCPUs (Intel Xeon).", "r²SCAN+SOC single point with density of states (11 atoms, 96 k-points, 768-point k-mesh for the density of states): 31 s on 16 vCPUs (AMD EPYC).", "Together these used 34 vCPU-minutes."]}}